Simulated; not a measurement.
{"formula": "Ca2AgAu3Ge4", "space_group": "P-4m2", "property": "orbital make-up of the electronic states", "method": {"name": "r²SCAN, with Löwdin's projections of the states", "program": "our DFT code", "known_error": "In our tests on 61 crystals, our DFT code and VASP agreed within 0.05 eV on a centre and 1 point on a share nine times in ten, but another choice of orbitals often changes a share by 10 to 60% of itself, and typically moves a centre by 0.1 eV, or by 0.3 for an early metal's d and 0.7 for a metal's p."}, "notes": ["Our DFT code projects the states on free atoms' orbitals, made orthogonal by Löwdin's method, and our own script averages over energy, so counts and shares are approximate.", "A shell's centre is the mean energy of the middle 80% of its filled states, over all its element's atoms, and its marks are the means around their 10% and 90% points. Its count includes its share of the bonds, so a formally empty shell has one too.", "Energies are from the Fermi level, and states are counted down to −12 eV, or −17 for Ge 4s and Ge 4p. A shell may have gaps between its marks, so its centre is a mean and needn't be a level. Weight in a distant band can pull a mark far out, and the centre too.", "Densities of states are of both spins, and are converged to about 5%, except beside narrow peaks and in dips. Those at the Fermi level are averaged over about 0.1 eV, so beside a steep edge they take in its tail.", "The rest of the states lies in shells that aren't named, such as most elements' outer s, or in no orbital, as between the atoms. Most metals' empty p shells aren't projected on, so their neighbours' counts and shares take in part of that weight.", "The empty d shell of Ca is projected on for the shares, and not for the counts.", "The d shell of Ca is wide enough to take in part of the neighbours' states, so its weight at the Fermi level can be too high.", "These states are calculated without spin–orbit coupling, which would split Au 5d."], "structure": {"cell": {"a": 4.338, "c": 10.92}, "sites": [["Ca", "2g", 0, 0.5, 0.2418], ["Ag", "1a", 0, 0, 0], ["Au", "1b", 0.5, 0.5, 0], ["Au", "2g", 0, 0.5, 0.6364], ["Ge", "1c", 0.5, 0.5, 0.5], ["Ge", "1d", 0, 0, 0.5], ["Ge", "2g", 0, 0.5, 0.8635]], "relaxed_in": "r²SCAN", "starting_structure": "a calculated one from the Alexandria database"}, "values": {"filled_shells": {"Ag 4d": {"electrons_per_atom": 9.8, "centre_eV": -5.17, "lower_mark_eV": -6.2, "upper_mark_eV": -3.9}, "Au 5d": {"electrons_per_atom": 9.6, "centre_eV": -5.26, "lower_mark_eV": -6.5, "upper_mark_eV": -3.5}, "Ge 4s": {"electrons_per_atom": 1.7, "centre_eV": -8.51, "lower_mark_eV": -10.9, "upper_mark_eV": -2.3}, "Ge 4p": {"electrons_per_atom": 3.2, "centre_eV": -3.23, "lower_mark_eV": -6.8, "upper_mark_eV": -0.5}}, "states_at_the_fermi_level_per_eV_per_atom": 0.33, "mean_states_per_eV_per_atom_in_ranges_from_the_fermi_level": {"−1.5 to 0 eV": 0.44, "−0.3 to 0 eV": 0.38, "0 to 0.3 eV": 0.34, "0 to 1.5 eV": 0.27}, "shares_at_the_fermi_level_percent": {"Ge 4p": 55, "Ca 3d": 14, "Au 5d": 10, "Ge 4s": 7, "Ag 4d": 3, "the rest": 11}, "states_at_the_fermi_level_per_eV_per_atom_of_its_element": {"Ca 3d": 0.23, "Ag 4d": 0.095, "Au 5d": 0.11, "Ge 4s": 0.057, "Ge 4p": 0.46}}, "ground_state": {"method": "r²SCAN", "program": "our DFT code", "energy_above_hull_meV_per_atom": 75, "magnetic_order": "none"}, "notes_on_the_results": {"notes": ["Within 1.5 eV of the Fermi level the density of states, per eV and atom and averaged over about 0.1 eV, is highest (0.49) at −0.95 eV. Within 1.5 eV of the Fermi level it is lowest (0.15) at +1.15 eV."]}, "run_times": {"this_property": ["Our DFT code, r²SCAN single point with density of states, 2 runs (10 atoms, 256 k-points, 1,350-point k-mesh for the density of states): 28 to 32 s each on 16 vCPUs (AMD EPYC).", "Of these, the runs added for the analysis of the shells (methods run: r²SCAN) used 8.5 vCPU-minutes.", "Of these, the runs added for the analysis of the Fermi level (methods run: r²SCAN) used 7.5 vCPU-minutes.", "A calculation may also rest on runs that weren't added for it."]}}